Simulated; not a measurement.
{"formula": "Y4Ga2S", "space_group": "C2/m", "property": "magnetic moments under pressure", "method": {"name": "r²SCAN, from cells of slightly less and more volume with the shape and atoms relaxed, at 0 K", "program": "dft", "known_error": "In our tests of r²SCAN on three strongly magnetic metals, the net moment's fall with pressure was within 12% of the measured one in two of them, but three times too small in YFe₂, and in 29 crystals whose d ln m/d ln V was 1 or more, another meta-GGA found no magnetic order in half, and typically differed by a factor of two in the rest."}, "caution": "The crystal's structure or ground state is in some doubt; see the notes after the results.", "structure": {"cell": {"a": 12.041, "b": 4.121, "c": 8.477, "beta": 124.82}, "sites": [["Y", "4i", 0.0857, 0, 0.376], ["Y", "4i", 0.324, 0, 0.9103], ["Ga", "4i", 0.3803, 0, 0.3343], ["S", "2a", 0, 0, 0]], "relaxed_in": "r²SCAN", "starting_structure": "a calculated one from the Alexandria database"}, "values": {"log_moment_slope_with_log_volume": 0.31, "hydrostatic_bulk_modulus_GPa": 67.1}, "ground_state": {"method": "r²SCAN", "program": "dft", "energy_above_hull_meV_per_atom": 35, "magnetic_order": "antiferromagnetic"}, "notes_on_the_results": {"notes": ["With 2% less and more volume (steps of 0.02 in ln V), and the shape and atoms relaxed, in the same magnetic order, the pressure changes by +1.40 and −1.29 GPa, which is a bulk modulus of 67.1 GPa. Each 1% of volume changes a by 0.53%, b by 0.24% and c by 0.35%, and the angles too.", "The integral of the spin density's size, which is 0.20 μB per atom, changes by −0.60% when squeezed and by +0.65% when stretched, so d ln m/d ln V is 0.31.", "The remaining notes are on the crystal's structure and ground state.", "Only some starts reach its moments, and DFT often gives such a metal moments that the real one lacks, so this one's may not be real."]}, "run_times": {"this_property": ["r²SCAN relaxation in a fixed cell, 9 runs (14 atoms, 288 k-points, spin-polarised): from 29 s (3 steps) to 69 s (4 steps) on 16 vCPUs (AMD EPYC), summing to 7.2 min."]}}